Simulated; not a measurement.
{"formula": "V2PtGa", "space_group": "P4/mmm", "property": "magnetic ground state among collinear orders", "method": {"name": "r²SCAN", "program": "dft", "known_error": "On metals of V to Ni other than oxides and halides in our tests, it told rightly whether a magnet has a net moment or is an antiferromagnet in 82 of 96, made strong magnets' net moments 14% too large on average, and gave moments to 13 of 22 that have no magnetic order. Its competing phases and elements may have used any of our builds. Put on one zero, their energies agreed within 0.13 meV per atom in nine of ten, but about one magnetic run in fifty ended in another state."}, "notes": ["The moments are spins alone, and a site's is that within a sphere whose radius is about 0.4 of its atom's shortest bond.", "The values with spin–orbit coupling rest on a further run, with no atom moved and the spins started along c. All the others leave it out.", "Plain r²SCAN's moments in the antiferromagnetic metals that we tested were about right where the measured ones are large, but 1 to 2 μB too high where those are about 2 μB or less. Plain r²SCAN also gives moments, small or large, to many metals that have no magnetic order."], "caution": "Some of these results are doubtful; see the notes after them.", "values": {"magnetic_order": "antiferromagnetic", "kind_of_order_is_decided_in_this_method": true, "net_moment_μB_per_formula_unit": 0.0, "site_moments_μB": {"V": [1.49, -1.49]}, "with_spin_orbit": {"sizes_of_spin_moments_μB": {"V": 1.47}}, "without_it_on_the_same_k_points": {"sizes_of_spin_moments_μB": {"V": 1.49}}, "list_of_orders": [{"order": "the ground state's order (spins opposed in all of the V–V pairs at 2.63 Å and none at 4.15 Å)", "energy_meV_per_magnetic_atom": -123}, {"order": "spins opposed in all of the V–V pairs at 2.63 Å and all at 4.15 Å", "energy_meV_per_magnetic_atom": -118}, {"order": "spins opposed in half of the V–V pairs at 2.63 Å and none at 4.15 Å", "energy_meV_per_magnetic_atom": -64}, {"order": "spins opposed in half of the V–V pairs at 2.63 Å and all at 4.15 Å", "energy_meV_per_magnetic_atom": -52}, {"order": "parallel spins (0.3 μB on V)", "energy_meV_per_magnetic_atom": 0}]}, "structure": {"cell": {"a": 3.713, "c": 4.152}, "sites": [["V", "2e", 0, 0.5, 0.5], ["Pt", "1a", 0, 0, 0], ["Ga", "1c", 0.5, 0.5, 0]], "relaxed_in": "r²SCAN", "starting_structure": "a calculated one from the Alexandria database"}, "ground_state": {"method": "r²SCAN", "program": "dft", "energy_above_hull_meV_per_atom": 18}, "notes_on_the_results": {"notes": ["By their coarse meshes of k-points, the list's energies can be several meV off.", "Spins are opposed in all of the V–V pairs at 2.63 Å and in none at 3.71 Å. The spins form alternating (100) layers, 1.9 Å apart.", "This is the lowest state found from 15 collinear starts. The list's distances and energies, per V, are from rougher runs with fewer k-points, on one structure close to the final one. With the two compared states relaxed and with the full k-points, this state lies 114 meV per V below parallel spins. The list leaves out further states, from −0.5 up."]}}